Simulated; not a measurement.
{"formula": "Cs6AuH5", "space_group": "C2/m", "property": "effective masses", "method": {"name": "r²SCAN+rVV10 without spin–orbit coupling or phonons, as the bare bands' conductivity masses, averaged over each edge's carriers at 300 K", "program": "The DFT code and BoltzTraP2 26.3.1", "known_error": "In our tests against HSE06 with spin–orbit coupling, r²SCAN's mean masses were 8% off for the electrons of 12 semiconductors and 13% off for the holes of nine, which were mostly too light."}, "notes": ["A carrier's mass is the harmonic mean over directions.", "The distance to the next band is the least at one k-point, among the states within 0.1 eV of the edge.", "Spin–orbit coupling on its heavy atoms can change the masses markedly.", "Coordinates of k are in the reciprocal axes of the conventional cell.", "The remaining notes are on the crystal's structure and ground state.", "The gap in r²SCAN+rVV10 is typically 20 to 30% too narrow, by our tests."], "structure": {"cell": {"a": 7.932, "b": 13.709, "c": 7.894, "beta": 109.65}, "sites": [["Cs", "4i", 0.267, 0, 0.7304], ["Cs", "8j", 0.2308, 0.3199, 0.7411], ["Au", "2a", 0, 0, 0], ["H", "2d", 0, 0.5, 0.5], ["H", "4g", 0, 0.3316, 0], ["H", "4h", 0, 0.1622, 0.5]], "relaxed_in": "r²SCAN+rVV10", "starting_structure": "a calculated one from the Alexandria database"}, "values": {"electron_mass_mₑ": 0.49, "electron_masses_by_direction_mₑ": {"at 9° from the normal to the ab plane": 0.48, "along b": 0.49, "at 9° from a": 0.51}, "electron_density_of_states_mass_mₑ": 1.2, "effective_density_of_conduction_states_at_300_K_per_cm3": 3.1e+19, "conduction_bottom_at": "zone-boundary point k = (0.5, 0.5, −0.5)", "distance_to_the_next_conduction_band_eV": 0.6, "hole_mass_mₑ": 0.79, "hole_masses_by_direction_mₑ": {"at 5° from the normal to the ab plane": 0.77, "along b": 0.8, "at 5° from a": 0.81}, "hole_density_of_states_mass_mₑ": 1.6, "effective_density_of_valence_states_at_300_K_per_cm3": 5.3e+19, "valence_top_at": "Γ", "distance_to_the_next_valence_band_eV": 0.21}, "ground_state": {"method": "r²SCAN+rVV10", "program": "dft", "energy_above_hull_meV_per_atom": 37, "magnetic_order": "none"}, "notes_on_the_results": {"notes": ["The conduction band comes within 0.02 eV of its bottom at Γ too."]}, "run_times": {"this_property": ["r²SCAN+rVV10 single point with band energies, 6 runs (12 atoms, 3×3×3 k-mesh): from 8 s (bands at 46 k-points) to 29 s (bands at 320 k-points) on 16 vCPUs, summing to 1.7 min.", "BoltzTraP2, band interpolation and Boltzmann transport (12 atoms, 5 bands, 651 irreducible k-points): 24 s on 4 vCPUs (AMD EPYC).", "Together these used 28 vCPU-minutes."]}}